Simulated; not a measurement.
{"formula": "Dy3Ir3Ga8", "space_group": "Immm", "property": "relaxed structure and formation energy", "method": {"name": "r²SCAN", "program": "our DFT code", "known_error": "On compounds of trivalent lanthanides with 4f in the core in our tests, it missed measured volumes by 1.5% and five formation enthalpies by 0.1 eV per atom on average. Its competing phases and elements may have used one too. Put on one zero, their energies agreed within 0.13 meV per atom in nine of ten, but about one magnetic run in fifty ended in another state."}, "notes": ["A learned potential took the relaxation's first steps, and DFT finished it. No distortion of lower symmetry was looked for, except any that an order of spins or orbitals brings, so the crystal may be unstable against one.", "The values with spin–orbit coupling rest on a further run, with no atom moved. All the others leave it out. The coupling's change in the states at the Fermi level is from a coarse mesh of k-points, which in our tests left it up to 0.06 per eV per atom off.", "The hull is built from a list of measured and predicted phases of these elements, in the same method. Most of those were relaxed by a learned potential and then loosely by DFT, which in a few left the potential's cell as it was.", "The states at the Fermi level are averaged over about 0.1 eV.", "A label such as Dy1 counts that element's sites, in the structure's order.", "The formation energy is relative to hcp Dy (taken without spin, though weak 5d moments would lower it by about 20 meV per atom), fcc Ir and α-Ga.", "Our list of phases has no other structure of this formula, so none was compared.", "Dy is calculated as trivalent, with its 4f electrons held in the core, so their moment and levels are left out. Its PAW file is pslibrary's, regenerated with an added f projector that was set by agreement with VASP.", "Holding 4f in the core leaves false steps in formation energy from one lanthanide to the next. The energy above the hull mostly cancels these steps. A frozen 4f shell overstates the lanthanides' contraction. In our r²SCAN tests against measured cells, insulators' volumes were typically 2% too large with Pr or Nd and 1 to 2% too small with Dy to Tm, against 0.5% too large with Y, La or Lu.", "Its values with spin–orbit coupling are our DFT code's without it, plus the changes that VASP finds in r²SCAN, since our DFT code can't add it with our PAW files that hold 4f electrons in the core."], "structure": {"cell": {"a": 4.165, "b": 9.759, "c": 12.28}, "sites": [["Dy", "2a", 0, 0, 0], ["Dy", "4i", 0, 0, 0.3307], ["Ir", "2d", 0.5, 0, 0.5], ["Ir", "4h", 0, 0.222, 0.5], ["Ga", "8l", 0, 0.2843, 0.1231], ["Ga", "8l", 0, 0.3704, 0.3299]], "relaxed_in": "r²SCAN", "before_relaxation": {"source": "a calculated one from the Materials Project", "space_group": "Immm", "cell": {"a": 4.204, "b": 9.889, "c": 12.32}, "sites": [["Dy", "2a", 0, 0, 0], ["Dy", "4i", 0, 0, 0.3319], ["Ir", "2d", 0.5, 0, 0.5], ["Ir", "4h", 0, 0.2188, 0.5], ["Ga", "8l", 0, 0.2854, 0.1253], ["Ga", "8l", 0, 0.3715, 0.332]]}}, "values": {"formation_energy_eV_per_atom": -0.751, "energy_above_hull_meV_per_atom": 57, "band_gap_eV": 0.0, "states_at_fermi_level_per_eV_per_atom": 0.43, "unenhanced_sommerfeld_coefficient_mJ_per_K2_per_mol_of_atoms": 1.02, "density_g_per_cm3": 10.79, "volume_Å3_per_atom": 17.82, "magnetic_order_without_4f_moments": "none", "formation_energy_with_spin_orbit_eV_per_atom": -0.749, "band_gap_with_spin_orbit_eV": 0.0, "states_at_fermi_level_with_spin_orbit_per_eV_per_atom": 0.43, "dimensions_of_bonding": 3, "is_polar": false, "nearest_neighbours_Å": {"Ga–Ga": 2.53, "Ir–Ga": 2.54, "Dy–Ir": 2.94, "Dy–Ga": 3.01}, "neighbours": {"Dy1": "12 Ga (4 at 3.16 and 8 at 3.21 Å) and 4 Ir at 3.42 Å", "Dy2": "4 Ir (2 at 2.94 and 2 at 3.00 Å) and 8 Ga (4 at 3.01 and 4 at 3.13 Å)", "Ir1": "4 Ga at 2.59 Å, 4 Dy at 2.94 Å and 4 Ir at 3.00 Å [distorted cuboctahedron]", "Ir2": "6 Ga (2 at 2.54 and 4 at 2.57 Å), 4 Dy (2 at 3.00 and 2 at 3.42 Å) and 2 Ir at 3.00 Å", "Ga1": "3 Ir (2 at 2.57 and 1 at 2.59 Å), 3 Ga (2 at 2.64 and 1 at 2.67 Å) and 3 Dy (2 at 3.01 and 1 at 3.16 Å) [1 more Ga at 3.02 Å]", "Ga2": "4 Ga (1 at 2.53, 2 at 2.64 and 1 at 2.67 Å), 1 Ir at 2.54 Å and 4 Dy (2 at 3.13 and 2 at 3.21 Å)"}, "lowest_mixture_of_other_formulas": [{"formula": "Dy2Ir3Ga9", "space_group": "Cmcm", "share_of_atoms": 0.393, "formation_energy_eV_per_atom": -0.746, "structure_is_from": "the Materials Project"}, {"formula": "Dy2Ir3Ga5", "space_group": "Ibam", "share_of_atoms": 0.332, "formation_energy_eV_per_atom": -0.848, "structure_is_by_analogy": true}, {"formula": "Dy3IrGa5", "space_group": "P-62m", "share_of_atoms": 0.276, "formation_energy_eV_per_atom": -0.85, "structure_is_by_analogy": true}], "energy_above_that_mixture_meV_per_atom": 57}, "notes_on_the_results": {"notes": ["The relaxed crystal is itself among the listed phases, one from the Materials Project, and the Materials Project or the COD lists a sample in its space group.", "No lower state came from starting with parallel or opposed spins."]}, "run_times": {"relaxation_and_ground_state": ["The learned potential PET-OMat, first guess at the structure, which DFT may not use (14 atoms): 10 s on 4 vCPUs (Intel Xeon).", "Our DFT code, r²SCAN single point, 8 runs (14 atoms): from 14 s (135 k-points, light settings) to 34 s (135 k-points, spin-polarised, light settings) on 4 vCPUs (AMD EPYC), summing to 3.5 min.", "Our DFT code, r²SCAN single point, 5 runs: from 14 s (14 atoms, 375 k-points) to 43 s (28 atoms, 72 k-points, spin-polarised, light settings) on 16 vCPUs, summing to 2.6 min.", "Our DFT code, r²SCAN relaxation (14 atoms, 135 k-points, 6 steps): 14 s on 16 vCPUs (AMD EPYC).", "Our DFT code, r²SCAN single point with band energies (14 atoms, 192 k-points, bands at 166 k-points): 23 s on 16 vCPUs (AMD EPYC)."]}}